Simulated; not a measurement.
{"material": "A free film of polar orthorhombic (Pca2₁) Hf0.5Zr0.5O2 with (111) faces, 8 layers of cations thick, at its crystal's own lattice, with 4 × (O replaced by 2 F) on each face of the cell", "series": ["A free film of polar orthorhombic (Pca2₁) Hf0.5Zr0.5O2 with (111) faces, 8 layers of cations thick, at its crystal's own lattice, with both faces ended alike. What changes is the ending.", "A free film of polar orthorhombic (Pca2₁) Hf0.5Zr0.5O2 with (111) faces, at its crystal's own lattice, with 4 × (O replaced by 2 F) on each face of the cell. What changes is the thickness.", "A free film of a compound in the phase polar orthorhombic (Pca2₁) with (111) faces, 8 layers of cations thick, at its crystal's own lattice, with 4 × (O replaced by 2 F) on each face of the cell. What changes is the compound.", "A free film of Hf0.5Zr0.5O2 with faces that come from the fluorite cube's {111}, 8 layers of cations thick, at its crystal's own lattice, with 4 × (O replaced by 2 F) on each face of the cell. What changes is the phase and its face."], "method": "Plane-wave PAW DFT in VASP 6.6.1, with static nuclei and a 600 eV cutoff, on a neutral periodic film of Zr16Hf16O56F16 with 14 Å of vacuum and a dipole correction. It was cut from the crystal's r²SCAN+rVV10 structure (indexed on a cell of 5.248, 5.039 and 5.061 Å at 90.0°, 90.2° and 90.0°), with a face of 7.142 × 7.275 Å at 60.9°. Hf and Zr fill alternate planes, which cross the film. Energies are on a 1×2 k-mesh that is shifted off Γ. Levels are on a 2×2 one with Γ, which can miss a band's edge, and so are HSE06's energies, as differences from r²SCAN+rVV10's. One-shot HSE06 is HSE06's energy and levels on r²SCAN+rVV10's orbitals, without self-consistency. There is no vibrational energy, substrate or electrode. The learned potential PET-MAD, with an electrostatic term of ours, relaxed 1691 arrangements of a face on 1 cut of the crystal, with the inside held, and then 48 whole films. It also relaxed 17 starts made from the forms that like films take at another thickness or strain, in a smaller cell or in a like compound, or from its own with Hf and Zr exchanged. This film comes from such a start. With steps from PET-MAD, r²SCAN+rVV10 relaxed 10 structures, and this is the lowest that keeps the phase. The others ended +0.12, +0.33, +0.38, +0.86, +0.88, +1.09, +1.19, +1.24 and +1.30 eV from it. No larger cell was searched, and no other phase unless this film or a like one fell into it. Every atom was free, with no symmetry. The other functionals' values are single points on that structure and on its crystal's. By our own marks, a film keeps its phase if at most a twentieth of its middle layers' bonds break, as few are new, and as vectors they lie within 0.35 Å of the crystal's on average. A bond that moves by over 1.2 Å counts as broken.", "known_errors": ["We have no measured energy for this sort of ending.", "The crystals' ionisation energies in HSE06, one-shot or self-consistent, against 9 from photoemission on oxides and GaN: 7% off on average (our mark is 10%), and 3 are too large in size; the changes between them are 71% off (mark 50%), and 24 of 27 go the right way. This missed our marks.", "A search with twice the effort, from another seed, found a lower form, by over 0.02 J/m², in 3 of 34 films with an ending or moved ions that keep their phase. The largest gain was 0.09 J/m², or 8% of their mean surface energy.", "The records give the forms so found, but a film with no such start may have missed as much.", "In PBEsol, Quantum ESPRESSO's energies for each area differ from VASP's by 1.1% on average, in 82 of our bare films.", "On average over the 306 of our bare Hf0.5Zr0.5O2 films that had both, one-shot HSE06 differs from self-consistent HSE06 by 0.2% in the energy for each area, +0.05 eV (+0.6%) in the ionisation energy and +0.13 eV (+2.4%) in the gap."], "doubts": ["Some of these results are doubtful; see the notes after them."], "thickness_at_the_crystal's_density_nm": 2.36, "r²SCAN+rVV10_phase": "Of the 137 bonds that its middle has as cut, it has broken 0, and it has made 0 new. As vectors they lie 0.11 Å from the crystal's. The coordination there is 6.6. So it keeps its phase.", "energies": {"about": "The film's energy over that of its crystal and the gases, for the area of its two faces, so it's their mean. The cell takes up 16 HF and gives off 8 H2O, as free molecules at 0 K.", "excess_energy_J_per_m2": {"r²SCAN+rVV10": -0.917, "r²SCAN": -1.106, "PBEsol": -0.845, "LDA": -0.957, "one-shot HSE06": -0.954}, "the_compound's_usual_phase": "monoclinic (P2₁/c)", "the_film's_energy_over_that_phase's_crystal_and_the_gases_meV_per_cation": {"r²SCAN+rVV10": -123.7, "r²SCAN": -141.1, "PBEsol": -94.4, "LDA": -126.2, "one-shot HSE06": -102.8}, "its_own_crystal's_part_of_that_meV_per_cation": {"r²SCAN+rVV10": 38.7, "r²SCAN": 54.6, "PBEsol": 55.2, "LDA": 43.3, "one-shot HSE06": 66.1}, "coverage": "8.81 × (O replaced by 2 F) per nm²", "energy_of_the_change_from_the_bare_film_eV": {"for": "each (O replaced by 2 F)", "r²SCAN+rVV10": -1.894, "r²SCAN": -1.845, "PBEsol": -1.618, "LDA": -1.871, "one-shot HSE06": -1.649, "methods_agree_on_the_sign": "yes"}}, "r²SCAN+rVV10_stress": {"about": "The film's stress beyond its crystal's, as the mean of its two faces. It's positive where a face would shrink, and x is along the cell's first axis.", "excess_stress_N_per_m": {"xx": -1.02, "yy": -0.05, "xy": 0.21}}, "r²SCAN+rVV10_polarisation": {"the_crystal's_bound_charge_by_formal_charges": "0.87 e on each face of the cell (31 μC/cm²), positive on the bottom", "cations'_mean_shift_against_the_anions_along_x_y_and_the_normal_A": {"in_the_crystal": [0.204, -0.127, -0.16], "in_the_film's_middle": [0.199, -0.111, -0.06]}, "about_that_shift": "The film's is the crystal's, plus the mean change in each middle cation's offset from the centre of the 8 anions that are its nearest in the unstrained crystal.", "that_shift_in_the_middle_along_the_crystal's_as_percent_of_it": 77}, "levels_eV": {"the_top's_vacuum_over_the_bottom's": {"r²SCAN+rVV10": 1.71, "r²SCAN": 1.71, "PBEsol": 1.56, "LDA": 1.55}, "about_the_edges": "Against the vacuum beside each face. The film's own edges are its last filled and first empty levels, wherever in the film they lie. The crystal's edges are those of the bulk, placed by the mean potential at the middle layers' cations, so they leave out surface states and confinement.", "the_film's_own_edges": {"r²SCAN+rVV10": {"top": {"ionisation_energy": 8.78, "electron_affinity": 6.1}, "bottom": {"ionisation_energy": 7.07, "electron_affinity": 4.4}, "gap": 2.68}, "one-shot HSE06": {"top": {"ionisation_energy": 9.55, "electron_affinity": 5.59}, "bottom": {"ionisation_energy": 7.84, "electron_affinity": 3.88}, "gap": 3.96}}, "the_crystal's_edges": {"r²SCAN+rVV10": {"top": {"ionisation_energy": 9.61, "electron_affinity": 5.06}, "bottom": {"ionisation_energy": 7.9, "electron_affinity": 3.35}, "gap": 4.55}, "one-shot HSE06": {"top": {"ionisation_energy": 10.36, "electron_affinity": 4.58}, "bottom": {"ionisation_energy": 8.65, "electron_affinity": 2.87}, "gap": 5.78}}, "change_in_the_crystal's_ionisation_energy_from_the_bare_film_as_the_faces'_mean": {"r²SCAN+rVV10": 1.44, "one-shot HSE06": 1.45, "methods_agree_on_the_sign": "yes"}}, "r²SCAN+rVV10_structure": {"about": "Coordinations are Hoppe's effective ones, with their weighted bond lengths. An anion's charge is Bader's, with its hydrogens'. A face's anions are those down to 1.2 Å under its outer layer of cations.", "space_group_within_0.05_A": "P1", "its_cut_leaves_two_like_faces": false, "the_crystal": {"coordination": 6.8, "bond_A": 2.139, "bader_charge_e": 2.67, "anions": ["4 O on 3 cations at 2.11 Å, -1.33 e", "4 O on 4 cations at 2.18 Å, -1.35 e"]}, "layers_of_cations_from_the_top": {"coordination": [6.3, 6.5, 6.6, 6.6, 6.6, 6.6, 6.6, 6.3], "bond_A": [2.085, 2.125, 2.131, 2.131, 2.132, 2.133, 2.135, 2.089], "bader_charge_e": [2.75, 2.67, 2.67, 2.67, 2.67, 2.67, 2.68, 2.73]}, "spacings_between_them_A": [3.417, 2.979, 2.971, 2.967, 2.964, 2.951, 3.197], "their_changes_from_the_crystal's_percent": [15.9, 1.0, 0.8, 0.6, 0.5, 0.1, 8.4], "each_face's_anions_and_any_foreign_ones_inside": {"top": ["2 F on 1 cation at 1.89 Å, -0.68 e", "5 F on 2 cations at 2.12 Å, -0.74 e", "1 F on 3 cations at 2.29 Å, -0.79 e", "2 O on 3 cations at 2.08 Å, -1.25 e"], "bottom": ["2 F on 1 cation at 1.88 Å, -0.65 e", "3 F on 2 cations at 2.15 Å, -0.75 e", "1 F on 3 cations at 2.26 Å, -0.79 e", "2 O on 3 cations at 2.06 Å, -1.26 e", "2 O on 4 cations at 2.20 Å, -1.33 e"], "inside": ["2 F on 2 cations at 2.17 Å, -0.80 e"]}, "cell_A": [[7.142, 0.0, 0.0], [3.541, 6.355, 0.0], [0.0, 0.0, 41.4]], "fractional_positions": {"F": "0.1951 0.4168 0.8308; 0.0603 0.7880 0.7868; 0.8602 0.5227 0.7824; 0.4584 0.4218 0.7788; 0.2926 0.1831 0.7668; 0.7499 0.9125 0.7520; 0.8266 0.2292 0.7503; 0.1649 0.5720 0.7359; 0.8624 0.0313 0.2651; 0.3077 0.7387 0.2568; 0.7450 0.4049 0.2446; 0.0778 0.0473 0.2147; 0.4543 0.7131 0.2036; 0.9049 0.5028 0.1999; 0.6904 0.2777 0.1884; 0.1304 0.7256 0.1692", "Hf": "0.1450 0.4796 0.7866; 0.0272 0.9281 0.7368; 0.6853 0.6182 0.6661; 0.6656 0.1096 0.6647; 0.3415 0.3026 0.5943; 0.3269 0.7970 0.5929; 0.0005 0.9899 0.5225; 0.9874 0.4803 0.5206; 0.6595 0.6746 0.4512; 0.6465 0.1650 0.4489; 0.3186 0.3579 0.3793; 0.3089 0.8465 0.3773; 0.9859 0.0417 0.3103; 0.9660 0.5327 0.3053; 0.6672 0.7286 0.2340; 0.6220 0.2046 0.2291", "O": "0.3418 0.7880 0.7488; 0.6866 0.6302 0.7172; 0.1523 0.0945 0.7112; 0.5357 0.2106 0.7105; 0.9460 0.8843 0.6923; 0.4163 0.5871 0.6837; 0.4905 0.9397 0.6771; 0.0027 0.4873 0.6742; 0.8154 0.2813 0.6638; 0.3568 0.2976 0.6466; 0.8031 0.8211 0.6395; 0.1925 0.9006 0.6377; 0.6057 0.5873 0.6186; 0.0790 0.2748 0.6102; 0.6645 0.1749 0.6075; 0.1514 0.6214 0.6065; 0.4800 0.9684 0.5898; 0.0115 0.9831 0.5747; 0.4618 0.5014 0.5679; 0.8554 0.5861 0.5654; 0.2657 0.2747 0.5463; 0.7363 0.9657 0.5386; 0.3228 0.8597 0.5360; 0.8115 0.3083 0.5350; 0.1373 0.6555 0.5182; 0.6696 0.6695 0.5032; 0.1215 0.1840 0.4960; 0.5143 0.2718 0.4935; 0.9238 0.9593 0.4746; 0.3945 0.6518 0.4670; 0.9828 0.5436 0.4647; 0.4704 0.9939 0.4633; 0.7965 0.3405 0.4467; 0.3283 0.3557 0.4314; 0.7812 0.8665 0.4244; 0.1718 0.9570 0.4218; 0.5811 0.6428 0.4032; 0.0504 0.3419 0.3956; 0.6427 0.2274 0.3931; 0.1287 0.6792 0.3912; 0.4539 0.0261 0.3765; 0.9883 0.0446 0.3604; 0.4424 0.5460 0.3527; 0.8196 0.6469 0.3497; 0.2370 0.3239 0.3314; 0.7064 0.0296 0.3247; 0.3118 0.9075 0.3225; 0.7877 0.3648 0.3193; 0.1066 0.7167 0.3084; 0.6402 0.7265 0.2850; 0.1059 0.2209 0.2809; 0.4666 0.3341 0.2776; 0.9890 0.5851 0.2534; 0.4490 0.0419 0.2447; 0.3127 0.3986 0.2146; 0.7939 0.8957 0.2132", "Zr": "0.5291 0.4772 0.7317; 0.4760 0.9543 0.7278; 0.1539 0.1667 0.6634; 0.1502 0.6471 0.6586; 0.8199 0.8477 0.5901; 0.8087 0.3379 0.5876; 0.4779 0.5322 0.5187; 0.4671 0.0235 0.5162; 0.1376 0.2169 0.4467; 0.1263 0.7082 0.4444; 0.7958 0.9008 0.3753; 0.7842 0.3945 0.3729; 0.4522 0.5797 0.3037; 0.4487 0.0765 0.3003; 0.1261 0.2839 0.2334; 0.1296 0.7254 0.2143"}}, "notes_on_the_results": {"doubts": ["By formal charges, the crystal's polarisation and any moved ions leave over 11 μC/cm² on each face. So its energy and stress include those of the field and the changed polarisation throughout it, and aren't its faces' own."]}, "run_times": ["a crystal's r²SCAN+rVV10 relaxation in VASP, with steps from PET-MAD, 2 runs (12 atoms): 255 to 281 s each on 16 vCPUs (AMD EPYC, Intel Xeon).", "a search of the faces with the learned potential PET-MAD, 5 runs (96 to 104 atoms): 267 to 928 s each on 16 vCPUs (AMD EPYC, Intel Xeon).", "a film's r²SCAN+rVV10 relaxation in VASP, with steps from PET-MAD, 32 runs (96 to 104 atoms): 574 to 4,861 s each on 32 vCPUs (AMD EPYC, Intel Xeon).", "relaxations with the learned potential PET-MAD, 6 runs (96 to 104 atoms): 51 to 128 s each on 8 vCPUs (AMD EPYC, Intel Xeon).", "a film's single points in VASP, in r²SCAN+rVV10, r²SCAN, PBEsol and the LDA, with Bader's charges by critic2, 2 runs (96 to 104 atoms): 2,905 to 3,380 s each on 32 vCPUs (AMD EPYC).", "a film's one-shot HSE06 single point in VASP, after one in r²SCAN+rVV10, 2 runs (96 to 104 atoms): 2,965 to 5,059 s each on 32 vCPUs (AMD EPYC, Intel Xeon).", "a crystal's single points in VASP, in r²SCAN+rVV10, r²SCAN, PBEsol and the LDA, with Bader's charges by critic2 (12 atoms): 248 s on 8 vCPUs (AMD EPYC).", "a crystal's one-shot HSE06 single point in VASP, after one in r²SCAN+rVV10, 3 runs (12 atoms): 174 to 248 s each on 8 vCPUs (AMD EPYC).", "a crystal's single points in VASP, in r²SCAN+rVV10, r²SCAN, PBEsol and the LDA, with Bader's charges by critic2, 2 runs (12 atoms): 169 to 322 s each on 16 vCPUs (AMD EPYC).", "a molecule's r²SCAN+rVV10 relaxation in VASP, and its single points in the other functionals, 2 runs (2 to 3 atoms): 457 to 496 s each on 16 vCPUs (AMD EPYC)."]}